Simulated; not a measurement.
{"material": "amorphous Ga₀.₆Al₀.₄O₁.₅ on monolayer MoTe₂", "family": "amorphous insulators on monolayer channels", "design": {"channel": "MoTe2", "host": "Ga", "guest": "Al", "share": 0.4, "nitrogen": 0}, "what": "one periodic stack of amorphous Ga₀.₆Al₀.₄O₁.₅ and monolayer MoTe₂, with two interfaces", "formula": "Al27Ga41Mo12H8O106Te24", "method": "A stack is periodic, with one perfect trigonal prismatic sheet of 12 formula units between the two faces of a film of the insulator. The film was melted and quenched alone by the learned potential PET-MAD, with every mass set to 25 u, and four hydrogens on each face, which extra anions balance (two H₂O in an oxide). Restraints kept it within 21 Å, the anions apart, and each hydrogen on an anion near its face. That potential, with D3's dispersion, laid the sheet on the film and set the stack's height. Then r²SCAN+rVV10 relaxed its atoms for up to about eight steps at Γ, and r²SCAN at one other k-point lined up the sheet and the film's middle by the potentials at their atoms. The insulator's edges are medians over 6 cells of the glass alone, which PET-MAD quenched and r²SCAN relaxed. They are from PBE0 with 1/ε∞ of exact exchange, in one snapshot of PET-MAD's zero-point and 300 K vibrations. The sheet is cut from the 2H crystal, as r²SCAN+rVV10 relaxes that. Its edges are the free sheet's in HSE06, each moved as spin–orbit coupling moves r²SCAN's. The code is our DFT code, but for the crystal, the spin–orbit shifts and the glass's ε∞, which are VASP's.", "check_against_measurements": {"summary": "This method failed its check, against 20 barriers for holes by photoemission on MoS₂ and WS₂ of one or more layers. A change of insulator was 1.31 eV off (root mean square), where 0.5 was allowed and predicting no change gives 1.28. The values were 1.0 eV off, and the worst, one each of TiO₂ and ZnO, 2.5 eV. Three changes of channel on silica were 0.95 eV off, against 0.57. Six conduction edges by internal photoemission were from 0.4 eV too low to 1.4 eV too high. These figures are from before hydrogen was tethered to the anions in the melt. The channel's gap, which the barrier for electrons subtracts, is unchecked, as are the density, the permittivity and the bonds.", "properties": {}}, "caveats": ["The barriers rest on the dipoles of the film's faces, which the potential and the assumed amount of hydrogen set, and the standard errors leave that out. The potential feels no long-range field, and nothing keeps a film unpolarised. So a stack's barriers are for the film's middle, between faces whose own can differ by 2 eV. An insulator that is grown on a sheet may meet it quite differently, and its screening of the sheet's gap isn't included.", "A stack has a gap if r²SCAN gives it over 0.3 eV at its one k-point. The others are averaged in, and the mean is unsound if they are the majority.", "By our own rule, a cell is partly crystallised if its cations' strongest Bragg peak is over half a perfect crystal's. Glassy ones have 0.15 to 0.4 of it, and some lie between.", "The hybrid's gaps of these glasses can miss those of real films by about 2 eV either way. Silica's is 9.9 eV against a measured 8.9 (Afanas'ev and Stesmans, 2000).", "The quick quench leaves defects in some films, such as molecules of water, or silicon with under four anions."], "this_stack": {"electron_barrier_ev": -0.076, "hole_barrier_ev": 4.086, "r2scan_gap_at_one_k_point_ev": 1.333}, "mean_of_all_stacks": {"electron_barrier_ev": 0.265, "hole_barrier_ev": 3.745, "percent_with_a_gap": 100.0}, "partly_crystallised": false, "strongest_bragg_peak_of_the_cations": 0.163, "closest_pair_across_without_hydrogen": {"atoms": "Te–O", "angstrom": 3.0}, "hydrogens_on_no_anion": 0, "oxygens_with_two_or_more_hydrogens": 0, "quench_ps": 15.0, "structure_from_learned_potential": {"lattice_angstrom": [[12.271, 0.0, 0.0], [-6.135, 10.627, 0.0], [0.0, 0.0, 26.805]], "sites_fractional": [["Mo", 0.1739, 0.6568, 0.0669], ["Te", 0.8422, 0.3229, 0.0], ["Te", 0.8406, 0.3264, 0.1337], ["Mo", 0.3416, 0.989, 0.0681], ["Te", 0.0081, 0.6578, 0.9996], ["Te", 0.0059, 0.6547, 0.1339], ["Mo", 0.1752, 0.1569, 0.0684], ["Te", 0.8413, 0.823, 0.0011], ["Te", 0.8413, 0.8236, 0.1352], ["Mo", 0.341, 0.4882, 0.0691], ["Te", 0.0078, 0.1557, 0.0011], ["Te", 0.0081, 0.1555, 0.1348], ["Mo", 0.5053, 0.8222, 0.0678], ["Te", 0.175, 0.4869, 0.0023], ["Te", 0.1741, 0.4915, 0.1344], ["Mo", 0.5073, 0.3228, 0.0679], ["Te", 0.1754, 0.9901, 0.0017], ["Te", 0.1748, 0.9894, 0.1356], ["Mo", 0.6745, 0.6567, 0.0683], ["Te", 0.3406, 0.3229, 0.0012], ["Te", 0.3414, 0.3219, 0.136], ["Mo", 0.8407, 0.9894, 0.0682], ["Te", 0.5054, 0.6541, 0.0017], ["Te", 0.5076, 0.6572, 0.1353], ["Mo", 0.6743, 0.1576, 0.0677], ["Te", 0.3402, 0.8225, 0.9998], ["Te", 0.3392, 0.8215, 0.135], ["Mo", 0.841, 0.491, 0.0661], ["Te", 0.5075, 0.156, 0.0007], ["Te", 0.5077, 0.1561, 0.1352], ["Mo", 0.0076, 0.8229, 0.0681], ["Te", 0.6727, 0.4899, 0.0002], ["Te", 0.6753, 0.4895, 0.1346], ["Mo", 0.0072, 0.3223, 0.0683], ["Te", 0.6739, 0.9907, 0.0018], ["Te", 0.672, 0.9888, 0.1343], ["O", 0.9756, 0.1609, 0.4928], ["Ga", 0.9489, 0.1404, 0.6364], ["Al", 0.003, 0.0598, 0.351], ["Ga", 0.8412, 0.7443, 0.3767], ["O", 0.2136, 0.2249, 0.2443], ["O", 0.7437, 0.1828, 0.4208], ["O", 0.2433, 0.2844, 0.5645], ["Ga", 0.2464, 0.1398, 0.2905], ["O", 0.9778, 0.9074, 0.3595], ["O", 0.4098, 0.2422, 0.3034], ["Al", 0.5266, 0.486, 0.8216], ["O", 0.1699, 0.1461, 0.3561], ["Ga", 0.0316, 0.6068, 0.27], ["Ga", 0.0091, 0.6669, 0.6253], ["Al", 0.9965, 0.1948, 0.8083], ["O", 0.9728, 0.8752, 0.7942], ["Al", 0.9371, 0.9195, 0.7351], ["Ga", 0.5142, 0.4438, 0.6571], ["Al", 0.2979, 0.9213, 0.8005], ["O", 0.1886, 0.9717, 0.2954], ["Ga", 0.056, 0.7919, 0.8251], ["Ga", 0.0258, 0.4606, 0.8676], ["Ga", 0.0109, 0.9953, 0.8427], ["Al", 0.9666, 0.576, 0.4118], ["O", 0.0336, 0.9006, 0.6884], ["Al", 0.0295, 0.4159, 0.3585], ["Ga", 0.6737, 0.3829, 0.7481], ["O", 0.603, 0.4879, 0.6009], ["Ga", 0.8229, 0.5186, 0.8286], ["O", 0.4717, 0.5698, 0.672], ["O", 0.4017, 0.7319, 0.853], ["O", 0.3763, 0.274, 0.6528], ["O", 0.3679, 0.1778, 0.5111], ["O", 0.8999, 0.945, 0.5709], ["O", 0.7022, 0.1062, 0.8804], ["O", 0.0275, 0.8004, 0.5881], ["Ga", 0.1181, 0.8784, 0.3605], ["Ga", 0.2627, 0.8758, 0.2745], ["Ga", 0.7707, 0.6595, 0.6853], ["O", 0.6604, 0.4741, 0.8105], ["O", 0.021, 0.3031, 0.8632], ["Al", 0.6278, 0.5106, 0.3368], ["O", 0.3257, 0.4606, 0.4123], ["Ga", 0.6986, 0.5065, 0.4541], ["O", 0.9, 0.0516, 0.85], ["O", 0.9287, 0.2468, 0.6795], ["O", 0.0637, 0.4953, 0.7037], ["O", 0.235, 0.881, 0.5119], ["O", 0.0972, 0.0266, 0.509], ["Ga", 0.5789, 0.0658, 0.4117], ["O", 0.6558, 0.2501, 0.8011], ["Ga", 0.4483, 0.7606, 0.4164], ["Al", 0.5029, 0.2376, 0.3497], ["O", 0.2913, 0.5912, 0.7286], ["Al", 0.2324, 0.1958, 0.6186], ["O", 0.5055, 0.2455, 0.735], ["O", 0.8757, 0.4226, 0.3808], ["O", 0.1166, 0.3273, 0.7658], ["Ga", 0.24, 0.6791, 0.8602], ["Ga", 0.5588, 0.5491, 0.5501], ["O", 0.6911, 0.011, 0.3115], ["Al", 0.7962, 0.3449, 0.4454], ["O", 0.7674, 0.6395, 0.3244], ["O", 0.7854, 0.6839, 0.4453], ["O", 0.0661, 0.9088, 0.8811], ["O", 0.134, 0.1598, 0.8326], ["O", 0.4661, 0.4784, 0.3151], ["O", 0.3047, 0.0163, 0.6932], ["O", 0.8934, 0.3174, 0.4859], ["O", 0.5397, 0.7942, 0.7179], ["O", 0.8755, 0.9825, 0.6608], ["O", 0.3689, 0.7261, 0.6333], ["O", 0.981, 0.0796, 0.7527], ["Al", 0.2318, 0.1831, 0.5125], ["Ga", 0.8903, 0.177, 0.4354], ["Ga", 0.3364, 0.503, 0.3433], ["Al", 0.3045, 0.922, 0.4545], ["O", 0.0504, 0.3438, 0.2266], ["O", 0.9679, 0.2562, 0.5866], ["O", 0.6724, 0.2163, 0.2704], ["O", 0.228, 0.8182, 0.3405], ["O", 0.223, 0.9828, 0.4143], ["O", 0.1359, 0.5779, 0.9094], ["O", 0.9053, 0.2993, 0.3166], ["O", 0.1021, 0.5575, 0.411], ["Ga", 0.7029, 0.8827, 0.6854], ["Al", 0.4699, 0.6733, 0.6224], ["O", 0.1624, 0.8383, 0.7639], ["O", 0.8141, 0.1488, 0.2219], ["O", 0.8555, 0.4001, 0.8632], ["Ga", 0.7317, 0.9832, 0.8627], ["O", 0.5409, 0.4684, 0.4913], ["O", 0.3234, 0.798, 0.4281], ["Al", 0.2547, 0.1431, 0.4083], ["O", 0.6434, 0.4963, 0.7043], ["O", 0.8546, 0.5131, 0.4606], ["O", 0.5825, 0.92, 0.4046], ["O", 0.4215, 0.2272, 0.4069], ["O", 0.7112, 0.7928, 0.3843], ["O", 0.0377, 0.3116, 0.4066], ["Al", 0.3621, 0.1719, 0.7033], ["O", 0.6416, 0.3216, 0.4593], ["Ga", 0.2189, 0.6798, 0.3688], ["O", 0.8061, 0.9329, 0.4758], ["Al", 0.9775, 0.9005, 0.6242], ["O", 0.6474, 0.3745, 0.3348], ["O", 0.8739, 0.4863, 0.2619], ["O", 0.2164, 0.2303, 0.4525], ["O", 0.2599, 0.1961, 0.7434], ["O", 0.157, 0.7429, 0.6647], ["Ga", 0.1192, 0.2821, 0.2712], ["Ga", 0.8445, 0.143, 0.2884], ["Ga", 0.703, 0.7714, 0.4608], ["O", 0.9049, 0.6328, 0.6812], ["O", 0.6294, 0.8056, 0.6217], ["Ga", 0.9021, 0.4844, 0.7], ["O", 0.2242, 0.8209, 0.8509], ["Ga", 0.2298, 0.6357, 0.6683], ["Ga", 0.5627, 0.0508, 0.2932], ["O", 0.944, 0.6548, 0.857], ["Al", 0.451, 0.6305, 0.7298], ["Al", 0.8039, 0.2011, 0.7229], ["O", 0.5269, 0.1061, 0.353], ["O", 0.3671, 0.6652, 0.3582], ["Al", 0.2519, 0.4392, 0.5676], ["O", 0.9916, 0.7161, 0.385], ["O", 0.8633, 0.2157, 0.7859], ["O", 0.7623, 0.3158, 0.7043], ["O", 0.5882, 0.4961, 0.4001], ["O", 0.5552, 0.5891, 0.8741], ["Al", 0.9422, 0.0066, 0.5095], ["O", 0.1836, 0.4741, 0.6194], ["Al", 0.7496, 0.8082, 0.5836], ["O", 0.4649, 0.0559, 0.4576], ["O", 0.5002, 0.5974, 0.7864], ["Ga", 0.7934, 0.3704, 0.3116], ["O", 0.1584, 0.407, 0.5111], ["O", 0.8808, 0.0652, 0.3853], ["Ga", 0.1502, 0.9302, 0.5487], ["O", 0.1012, 0.5588, 0.3189], ["O", 0.8177, 0.7531, 0.6269], ["O", 0.1199, 0.206, 0.6563], ["Ga", 0.569, 0.9266, 0.7589], ["Al", 0.1661, 0.8753, 0.6994], ["Ga", 0.4957, 0.1448, 0.7882], ["O", 0.4274, 0.949, 0.2576], ["O", 0.8496, 0.4962, 0.7636], ["Ga", 0.1248, 0.211, 0.7245], ["Ga", 0.0154, 0.3913, 0.6362], ["O", 0.6663, 0.8301, 0.8969], ["Al", 0.9924, 0.2959, 0.5235], ["Ga", 0.1763, 0.3574, 0.4447], ["Al", 0.1468, 0.483, 0.7571], ["O", 0.3338, 0.0812, 0.8144], ["O", 0.7764, 0.7963, 0.7221], ["O", 0.1525, 0.0351, 0.6037], ["O", 0.4145, 0.5583, 0.5709], ["O", 0.6973, 0.0337, 0.7149], ["Ga", 0.7732, 0.2371, 0.8386], ["O", 0.6401, 0.8819, 0.8092], ["Al", 0.4813, 0.2098, 0.467], ["O", 0.1414, 0.7452, 0.2379], ["O", 0.52, 0.6857, 0.4535], ["O", 0.4552, 0.9745, 0.7795], ["O", 0.673, 0.7135, 0.5329], ["O", 0.9829, 0.1222, 0.2947], ["Ga", 0.5389, 0.7218, 0.8418], ["Ga", 0.7189, 0.9367, 0.3681], ["O", 0.949, 0.4936, 0.6225], ["Ga", 0.4814, 0.5218, 0.4388], ["Al", 0.2836, 0.2002, 0.8096], ["O", 0.1767, 0.3958, 0.3242], ["O", 0.127, 0.5468, 0.8119], ["O", 0.4017, 0.34, 0.8286], ["H", 0.0168, 0.3868, 0.2458], ["H", 0.8966, 0.2178, 0.2119], ["H", 0.7196, 0.2113, 0.2415], ["H", 0.4282, 0.3869, 0.3043], ["H", 0.1378, 0.9505, 0.903], ["H", 0.6198, 0.6167, 0.8991], ["H", 0.0487, 0.2785, 0.8926], ["H", 0.6228, 0.8258, 0.9276]]}, "structure_after_r2scan": {"lattice_angstrom": [[12.271, 0.0, 0.0], [-6.135, 10.627, 0.0], [0.0, 0.0, 26.805]], "sites_fractional": [["Mo", 0.211, 0.6553, 0.0634], ["Te", 0.88, 0.3194, 0.995], ["Te", 0.8777, 0.3232, 0.1288], ["Mo", 0.3844, 0.984, 0.0642], ["Te", 0.0461, 0.6563, 0.9953], ["Te", 0.042, 0.6479, 0.1311], ["Mo", 0.2122, 0.1569, 0.0656], ["Te", 0.8782, 0.8179, 0.9969], ["Te", 0.8783, 0.8185, 0.1338], ["Mo", 0.3818, 0.481, 0.066], ["Te", 0.0453, 0.1504, 0.9969], ["Te", 0.0438, 0.1525, 0.1328], ["Mo", 0.5373, 0.8123, 0.0638], ["Te", 0.2146, 0.4836, 0.9995], ["Te", 0.2113, 0.4852, 0.1298], ["Mo", 0.5398, 0.3127, 0.0641], ["Te", 0.212, 0.9856, 0.0008], ["Te", 0.2133, 0.9846, 0.1306], ["Mo", 0.7133, 0.6559, 0.0651], ["Te", 0.3768, 0.3165, 0.9967], ["Te", 0.3795, 0.3163, 0.134], ["Mo", 0.8823, 0.9839, 0.065], ["Te", 0.5432, 0.6467, 0.9993], ["Te", 0.5451, 0.6519, 0.1327], ["Mo", 0.7108, 0.1569, 0.063], ["Te", 0.3765, 0.8169, 0.9951], ["Te", 0.3761, 0.816, 0.1323], ["Mo", 0.8816, 0.4873, 0.0615], ["Te", 0.544, 0.1514, 0.9954], ["Te", 0.5463, 0.151, 0.1322], ["Mo", 0.0396, 0.814, 0.0653], ["Te", 0.7087, 0.4851, 0.9976], ["Te", 0.7124, 0.4838, 0.1294], ["Mo", 0.0415, 0.3146, 0.0639], ["Te", 0.7126, 0.9858, 0.0001], ["Te", 0.7078, 0.9832, 0.1288], ["O", 0.9682, 0.1628, 0.4933], ["Ga", 0.9419, 0.1437, 0.6374], ["Al", 0.9982, 0.064, 0.3513], ["Ga", 0.836, 0.7483, 0.3775], ["O", 0.2162, 0.2386, 0.2471], ["O", 0.7377, 0.1851, 0.4225], ["O", 0.2357, 0.2872, 0.5656], ["Ga", 0.2424, 0.1458, 0.2914], ["O", 0.9723, 0.9113, 0.3608], ["O", 0.4056, 0.2442, 0.3055], ["Al", 0.5167, 0.4829, 0.8221], ["O", 0.1645, 0.1508, 0.3575], ["Ga", 0.0255, 0.6119, 0.2699], ["Ga", 0.0004, 0.6676, 0.6267], ["Al", 0.9866, 0.1906, 0.8093], ["O", 0.9664, 0.8742, 0.7976], ["Al", 0.9313, 0.9168, 0.7389], ["Ga", 0.5075, 0.4446, 0.6582], ["Al", 0.2935, 0.9189, 0.8018], ["O", 0.1836, 0.9774, 0.2973], ["Ga", 0.0529, 0.7923, 0.828], ["Ga", 0.02, 0.4582, 0.8685], ["Ga", 0.0027, 0.9932, 0.8474], ["Al", 0.9616, 0.5784, 0.4122], ["O", 0.0253, 0.9002, 0.6903], ["Al", 0.0246, 0.4181, 0.358], ["Ga", 0.6664, 0.3842, 0.7505], ["O", 0.5932, 0.488, 0.6013], ["Ga", 0.816, 0.5195, 0.8312], ["O", 0.4632, 0.5695, 0.6721], ["O", 0.3893, 0.7293, 0.8327], ["O", 0.3688, 0.2755, 0.6541], ["O", 0.3618, 0.1825, 0.5124], ["O", 0.8915, 0.9398, 0.57], ["O", 0.6883, 0.1028, 0.8789], ["O", 0.0217, 0.8036, 0.5907], ["Ga", 0.1127, 0.8825, 0.3616], ["Ga", 0.2572, 0.8818, 0.2756], ["Ga", 0.7635, 0.6603, 0.6869], ["O", 0.6529, 0.4736, 0.8127], ["O", 0.0122, 0.2993, 0.8636], ["Al", 0.6221, 0.5135, 0.3371], ["O", 0.3188, 0.4634, 0.4128], ["Ga", 0.6925, 0.5095, 0.4545], ["O", 0.8903, 0.0481, 0.8515], ["O", 0.917, 0.247, 0.6794], ["O", 0.0537, 0.4935, 0.7037], ["O", 0.2282, 0.8859, 0.5137], ["O", 0.0901, 0.0295, 0.5098], ["Ga", 0.5728, 0.0679, 0.4135], ["O", 0.649, 0.2513, 0.8017], ["Ga", 0.441, 0.7637, 0.4174], ["Al", 0.4989, 0.2412, 0.3516], ["O", 0.2815, 0.5858, 0.7278], ["Al", 0.2245, 0.1992, 0.62], ["O", 0.4984, 0.2455, 0.7355], ["O", 0.8705, 0.4246, 0.382], ["O", 0.1064, 0.3239, 0.7661], ["Ga", 0.2351, 0.6743, 0.8565], ["Ga", 0.5492, 0.5495, 0.5504], ["O", 0.6865, 0.0161, 0.3134], ["Al", 0.7908, 0.3483, 0.4462], ["O", 0.7616, 0.6435, 0.3254], ["O", 0.7784, 0.687, 0.4463], ["O", 0.0689, 0.9124, 0.8821], ["O", 0.1233, 0.1563, 0.8322], ["O", 0.4598, 0.4832, 0.3159], ["O", 0.296, 0.0167, 0.6917], ["O", 0.8874, 0.3222, 0.4873], ["O", 0.5323, 0.7931, 0.7178], ["O", 0.8686, 0.9837, 0.6584], ["O", 0.3605, 0.7265, 0.6337], ["O", 0.9702, 0.0763, 0.7527], ["Al", 0.2247, 0.186, 0.5137], ["Ga", 0.8841, 0.1791, 0.4357], ["Ga", 0.3287, 0.5064, 0.3437], ["Al", 0.2985, 0.9258, 0.4561], ["O", 0.0446, 0.3469, 0.2262], ["O", 0.9609, 0.2578, 0.5871], ["O", 0.6675, 0.2211, 0.2721], ["O", 0.2233, 0.8233, 0.342], ["O", 0.2168, 0.9869, 0.4161], ["O", 0.1434, 0.5718, 0.9074], ["O", 0.8991, 0.3017, 0.3173], ["O", 0.0976, 0.5609, 0.4117], ["Ga", 0.6976, 0.8849, 0.6861], ["Al", 0.4626, 0.675, 0.6232], ["O", 0.1574, 0.8399, 0.7649], ["O", 0.8013, 0.1452, 0.2227], ["O", 0.85, 0.4, 0.8636], ["Ga", 0.7217, 0.9812, 0.8643], ["O", 0.5333, 0.47, 0.4915], ["O", 0.3174, 0.8018, 0.4299], ["Al", 0.2494, 0.147, 0.4093], ["O", 0.6364, 0.4966, 0.7051], ["O", 0.8484, 0.5168, 0.4606], ["O", 0.5769, 0.9224, 0.4065], ["O", 0.416, 0.2302, 0.4086], ["O", 0.7057, 0.7964, 0.3849], ["O", 0.0307, 0.3145, 0.4075], ["Al", 0.3554, 0.1715, 0.7039], ["O", 0.6357, 0.3246, 0.4601], ["Ga", 0.2119, 0.6829, 0.3688], ["O", 0.7974, 0.9355, 0.4763], ["Al", 0.9681, 0.9028, 0.6261], ["O", 0.643, 0.3784, 0.3368], ["O", 0.8679, 0.4908, 0.2637], ["O", 0.2105, 0.2338, 0.4536], ["O", 0.2502, 0.1912, 0.7439], ["O", 0.1487, 0.7418, 0.6661], ["Ga", 0.1131, 0.288, 0.271], ["Ga", 0.8395, 0.1464, 0.288], ["Ga", 0.6953, 0.7742, 0.4611], ["O", 0.8973, 0.6332, 0.6828], ["O", 0.6225, 0.8055, 0.6225], ["Ga", 0.8944, 0.4857, 0.7025], ["O", 0.2184, 0.8169, 0.8515], ["Ga", 0.2212, 0.6341, 0.6683], ["Ga", 0.5587, 0.0555, 0.2944], ["O", 0.9406, 0.654, 0.859], ["Al", 0.4426, 0.63, 0.7304], ["Al", 0.7946, 0.2005, 0.724], ["O", 0.5246, 0.1112, 0.3549], ["O", 0.3607, 0.6686, 0.3592], ["Al", 0.2435, 0.4419, 0.5683], ["O", 0.9859, 0.7195, 0.3864], ["O", 0.8548, 0.2139, 0.7865], ["O", 0.7553, 0.3178, 0.7063], ["O", 0.5825, 0.4997, 0.4006], ["O", 0.5315, 0.5825, 0.8731], ["Al", 0.9342, 0.0076, 0.51], ["O", 0.173, 0.4765, 0.6193], ["Al", 0.7419, 0.8065, 0.5843], ["O", 0.459, 0.0594, 0.4594], ["O", 0.499, 0.5952, 0.7842], ["Ga", 0.7883, 0.3735, 0.3125], ["O", 0.152, 0.4091, 0.5116], ["O", 0.8758, 0.0676, 0.3861], ["Ga", 0.1413, 0.9327, 0.5505], ["O", 0.0935, 0.5633, 0.3197], ["O", 0.8094, 0.7519, 0.6281], ["O", 0.1128, 0.2105, 0.6576], ["Ga", 0.5611, 0.9239, 0.76], ["Al", 0.1593, 0.8754, 0.7005], ["Ga", 0.4889, 0.1453, 0.7891], ["O", 0.4217, 0.9534, 0.2604], ["O", 0.8417, 0.5004, 0.7653], ["Ga", 0.1155, 0.2073, 0.7258], ["Ga", 0.0043, 0.3922, 0.6367], ["O", 0.644, 0.8244, 0.8945], ["Al", 0.9856, 0.2984, 0.5241], ["Ga", 0.1695, 0.3602, 0.4452], ["Al", 0.1369, 0.4795, 0.7568], ["O", 0.3267, 0.0784, 0.815], ["O", 0.7715, 0.7993, 0.7229], ["O", 0.1429, 0.0389, 0.6048], ["O", 0.4059, 0.5601, 0.5714], ["O", 0.6903, 0.033, 0.7155], ["Ga", 0.7658, 0.2373, 0.8396], ["O", 0.6391, 0.8826, 0.8082], ["Al", 0.4755, 0.2133, 0.4685], ["O", 0.1353, 0.752, 0.2398], ["O", 0.5131, 0.6875, 0.4535], ["O", 0.4499, 0.976, 0.7789], ["O", 0.664, 0.7135, 0.5333], ["O", 0.9785, 0.1267, 0.2952], ["Ga", 0.5303, 0.7206, 0.8395], ["Ga", 0.7131, 0.9405, 0.3691], ["O", 0.9401, 0.4957, 0.6224], ["Ga", 0.4746, 0.5238, 0.4389], ["Al", 0.2733, 0.1946, 0.8104], ["O", 0.1681, 0.4003, 0.3256], ["O", 0.1121, 0.5428, 0.8105], ["O", 0.3943, 0.335, 0.8266], ["H", 0.0047, 0.3869, 0.2435], ["H", 0.8817, 0.209, 0.2092], ["H", 0.7113, 0.2175, 0.2418], ["H", 0.4211, 0.3932, 0.3041], ["H", 0.1309, 0.945, 0.9086], ["H", 0.5552, 0.5889, 0.9078], ["H", 0.0414, 0.2765, 0.8931], ["H", 0.6236, 0.8096, 0.9296]]}, "definitions": "The barrier for holes is the channel's valence edge less the insulator's, and that for electrons is the insulator's conduction edge less the channel's. By our own rule, the glass's valence edge passes over one filled level for every 20 anions, which in oxides usually puts it 0.2 to 0.7 eV under the highest, and with nitrogen can put it further. Its conduction edge passes over up to as many empty levels that are spread over fewer than ten atoms.", "run_times": ["r²SCAN and HSE06 on the channel in our DFT code, 2 runs (3 to 12 atoms): 17 to 235 s each on 16 vCPUs (AMD EPYC, Intel Xeon).", "melt, quench and vibrations of the glass with PET-MAD, 6 runs (125 atoms): 1,431 to 3,516 s each on 4 vCPUs (AMD EPYC, Intel Xeon).", "r²SCAN relaxation of the glass in our DFT code, 6 runs (125 atoms): 185 to 654 s each on 16 vCPUs (AMD EPYC, Intel Xeon).", "levels of the glass in our DFT code, once with HSE06 and twice with dielectric-dependent PBE0, 6 runs (125 atoms): 289 to 630 s each on 16 vCPUs (AMD EPYC, Intel Xeon).", "melt and quench of the film with PET-MAD, 16 runs (182 atoms): 1,512 to 4,133 s each on 4 vCPUs (AMD EPYC, Intel Xeon).", "relaxation of the sheet on the film with PET-MAD and D3, 16 runs (218 atoms): 268 to 1,009 s each on 4 vCPUs (AMD EPYC, Intel Xeon).", "r²SCAN+rVV10 relaxation of the stack in our DFT code, 16 runs (218 atoms): 98 to 189 s each on 16 vCPUs (AMD EPYC, Intel Xeon)."]}